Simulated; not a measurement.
{"formula": "YCuF5", "space_group": "C2/c", "property": "Bader charges", "method": {"name": "r²SCAN+U (U = 3 eV on Cu), with Bader's analysis of the density", "program": "our DFT code", "known_error": "In our tests on over 100 crystals, our DFT code's and VASP's mean charges of an element differed by 0.01 e in the median, and by about 0.3 e at most, in perchlorates, where our DFT code's match a calculation with all the electrons."}, "notes": ["Sites are numbered by element in the order of the structure's list, and are given only where an element's atoms differ by 0.05 e or more.", "A Bader charge is not an oxidation state: in a salt it's usually smaller, and in an alloy it also counts how the atoms share the space.", "Our own script averages the atoms' charges, and gives any maximum of the density on a bond between two like atoms of a non-metal or metalloid to those atoms.", "The remaining notes are on the crystal's structure and ground state.", "In our tests on five chlorides and bromides, the gap in r²SCAN with a U was up to 1.5 eV too narrow. We have tested no fluoride, whose gap may be several eV too narrow.", "r²SCAN+U can choose the wrong magnetic order, or give one to a crystal that really has none."], "values": {"mean_charges_e": {"Y": 2.42, "Cu": 1.48, "F": -0.78}, "charges_of_unlike_sites_e": {"F1": -0.75, "F2": -0.81, "F3": -0.76}, "mean_basin_volumes_Å3": {"Y": 12.1, "Cu": 9.4, "F": 15.6}}, "structure": {"cell": {"a": 8.737, "b": 6.935, "c": 7.274, "beta": 113.56}, "sites": [["Y", "4e", 0, 0.4416, 0.25], ["Cu", "4a", 0, 0, 0], ["F", "4e", 0, 0.1131, 0.25], ["F", "8f", 0.0147, 0.3224, 0.9639], ["F", "8f", 0.2314, 0.0358, 0.6237]], "relaxed_in": "r²SCAN+U (U = 3 eV on Cu)", "starting_structure": "a calculated one from the Alexandria database"}, "ground_state": {"method": "r²SCAN+U", "program": "our DFT code", "energy_above_hull_meV_per_atom": 57, "magnetic_order": "antiferromagnetic"}, "run_times": {"this_property": ["Our DFT code, r²SCAN+U single point with Bader charges (14 atoms, 243 k-points, spin-polarised): 35 s on 16 vCPUs (AMD EPYC)."]}}